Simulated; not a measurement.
{"formula": "Fe3Ni4Zn", "space_group": "Pmmm", "property": "electric field gradients and quadrupole couplings", "method": {"name": "r²SCAN", "program": "our DFT code", "known_error": "In our tests on 74 crystals, none a known magnet or with a U, 83 quadrupole couplings lay typically 10% from the measured ones, but small ones can be far off, and in four salts with nearly degenerate d orbitals Fe's Mössbauer splittings were mostly 1.6 to 3 times too large."}, "notes": ["The gradients are for atoms at rest. Vzz is the tensor's principal value of largest size. A coupling is the size of eQVzz/h, for the isotope's tabulated quadrupole moment Q (Stone, IAEA, INDC(NDS)-0833, 2021). A site's number counts its element's sites in the structure's order.", "The gradients are those of the magnetic state, whose order, uneven filling of the orbitals or slight distortion can give a site a gradient or an asymmetry that the structure's symmetry forbids. Where it makes a site's atoms differ, the largest is given. An NQR line leaves out the hyperfine field of that order, which would split it.", "The remaining notes are on the crystal's structure and ground state.", "r²SCAN puts the magnetic metals Cr, Fe and Co too low in energy beside many of their compounds, so one that has been made can seem unstable, most of all where that element is among its competing phases.", "r²SCAN can give a metal moments that are too large, or that the real one lacks, and can choose the wrong order."], "caution": "Some of these results are doubtful; see the notes after them.", "structure": {"cell": {"a": 3.453, "b": 3.63, "c": 7.245}, "sites": [["Fe", "1a", 0, 0, 0], ["Fe", "2r", 0, 0.5, 0.2445], ["Ni", "1f", 0.5, 0.5, 0], ["Ni", "1h", 0.5, 0.5, 0.5], ["Ni", "2s", 0.5, 0, 0.2455], ["Zn", "1c", 0, 0, 0.5]], "relaxed_in": "r²SCAN", "starting_structure": "a calculated one from the Alexandria database"}, "values": {"sites": {"Fe1": {"Vzz_1e21_V_per_m2": 6.0, "asymmetry": 0.13}, "Fe2": {"Vzz_1e21_V_per_m2": -1.32, "asymmetry": 0.18}, "Ni1": {"Vzz_1e21_V_per_m2": 0.92, "asymmetry": 0.18, "isotope": "61Ni", "quadrupole_coupling_size_MHz": 3.61, "highest_NQR_line_MHz": 1.81}, "Ni2": {"Vzz_1e21_V_per_m2": -0.75, "asymmetry": 0.39, "isotope": "61Ni", "quadrupole_coupling_size_MHz": 2.95, "highest_NQR_line_MHz": 1.51}, "Ni3": {"Vzz_1e21_V_per_m2": 0.87, "asymmetry": 0.66, "isotope": "61Ni", "quadrupole_coupling_size_MHz": 3.39, "highest_NQR_line_MHz": 1.81}, "Zn": {"Vzz_1e21_V_per_m2": -0.27, "asymmetry": 0.89, "Vzz_axis": "along b", "isotope": "67Zn", "quadrupole_coupling_size_MHz": 0.8, "highest_NQR_line_MHz": 0.215}}}, "ground_state": {"method": "r²SCAN", "program": "our DFT code", "energy_above_hull_meV_per_atom": 47, "magnetic_order": "ferromagnetic"}, "notes_on_the_results": {"notes": ["The gradient at Ni1, Ni2 and Ni3 is less sure than the known error says. In our repeats of gradients over 0.3 × 10²¹ V/m² that passed our other checks, our DFT code's and VASP's sizes differed by over a quarter at 17 of 48 sites of Ni and 12 of 44 of Ir, against 4% of all others.", "At Fe1, Fe2, Ni1, Ni2 and Ni3, a coarser mesh of k-points may change the gradient by up to a quarter, or by 0.04 × 10²¹ V/m² where it is small.", "Where the asymmetry is near 1, Vzz's sign and axis say little."]}, "run_times": {"this_property": ["Our DFT code, r²SCAN single point with electric field gradients, 2 runs (8 atoms, spin-polarised): 73 s (2,028 k-points) and 2.2 min (4,096 k-points) on 16 vCPUs (AMD EPYC)."]}}